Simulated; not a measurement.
{"formula": "NaTlTeCl6", "space_group": "P-31c", "property": "effective masses", "method": {"name": "r²SCAN+rVV10 without spin–orbit coupling or phonons, as the bare bands' conductivity masses, averaged over each edge's carriers at 300 K", "program": "The DFT code and BoltzTraP2 26.3.1", "known_error": "Without spin–orbit coupling, masses in compounds of Tl, Pb, Bi, Po or At can be far off, and in our tests on two lead chalcogenides were about four times the measured ones or more."}, "notes": ["A carrier's mass is the harmonic mean over directions.", "The distance to the next band is the least at one k-point, among the states within 0.1 eV of the edge.", "Spin–orbit coupling on its heavy atoms can change the masses markedly.", "The remaining notes are on the crystal's structure and ground state.", "Without spin–orbit coupling, the gap in r²SCAN+rVV10 of a halide of Tl or Pb is typically about 10% too narrow.", "With spin–orbit coupling a gap in r²SCAN+rVV10 is usually too narrow, so it needn't be nearer the real one than the gap without."], "values": {"electron_mass_mₑ": 1.7, "electron_masses_by_direction_mₑ": {"in the ab plane": 1.8, "along c": 1.6}, "electron_density_of_states_mass_mₑ": 5.7, "effective_density_of_conduction_states_at_300_K_per_cm3": 3.4e+20, "conduction_bottom_at": "Γ", "distance_to_the_next_conduction_band_eV": 0.0, "hole_mass_mₑ": 0.81, "hole_masses_by_direction_mₑ": {"in the ab plane": 0.85, "along c": 0.75}, "hole_density_of_states_mass_mₑ": 0.77, "effective_density_of_valence_states_at_300_K_per_cm3": 1.7e+19, "valence_top_at": "Γ", "distance_to_the_next_valence_band_eV": 0.39}, "structure": {"cell": {"a": 6.971, "c": 13.069}, "sites": [["Na", "2c", "1/3", "2/3", 0.25], ["Tl", "2b", 0, 0, 0], ["Te", "2d", "2/3", "1/3", 0.25], ["Cl", "12i", 0.0235, 0.381, 0.6362]], "relaxed_in": "r²SCAN+rVV10", "starting_structure": "a calculated one from the Alexandria database"}, "ground_state": {"method": "r²SCAN+rVV10", "program": "dft", "energy_above_hull_meV_per_atom": 37, "magnetic_order": "none"}, "notes_on_the_results": {"notes": ["Two bands meet at the conduction bottom, to within 5 meV."]}, "run_times": {"this_property": ["r²SCAN+rVV10 single point with band energies, 6 runs (18 atoms, 32 k-points): from 11 s (bands at 24 k-points) to 57 s (bands at 320 k-points) on 16 vCPUs (Intel Xeon), summing to 2.6 min.", "BoltzTraP2, band interpolation and Boltzmann transport (18 atoms, 8 bands, 354 irreducible k-points): 26 s on 4 vCPUs (AMD EPYC).", "Together these used 43 vCPU-minutes."]}}